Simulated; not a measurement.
{"formula": "C9H20Br5N", "space_group": "I-4", "property": "effective masses", "method": {"name": "r²SCAN+rVV10 without spin–orbit coupling or phonons, as the bare bands' conductivity masses, averaged over each edge's carriers at 300 K", "program": "The DFT code and BoltzTraP2 26.3.1", "known_error": "We have no test on crystals of molecules, whose masses depend strongly on the functional, and whose real carriers often hop as small polarons."}, "notes": ["A carrier's mass is the harmonic mean over directions.", "The distance to the next band is the least at one k-point, among the states within 0.1 eV of the edge.", "Coordinates of k are in the reciprocal axes of the conventional cell.", "The remaining notes are on the crystal's structure and ground state.", "In a crystal of molecules, the gap in r²SCAN+rVV10 was typically 35 to 45% narrower than by G₀W₀ in our tests."], "values": {"electron_mass_mₑ": 0.96, "electron_masses_by_direction_mₑ": {"in the ab plane": 1.1, "along c": 0.74}, "electron_density_of_states_mass_mₑ": 0.93, "effective_density_of_conduction_states_at_300_K_per_cm3": 2.3e+19, "conduction_bottom_at": "Γ", "distance_to_the_next_conduction_band_eV": 2.24, "hole_mass_mₑ": 3.0, "hole_masses_by_direction_mₑ": {"in the ab plane": 3.9, "along c": 2.0}, "hole_density_of_states_mass_mₑ": 7.5, "effective_density_of_valence_states_at_300_K_per_cm3": 5.1e+20, "valence_top_at": "zone-boundary point k = (0.5, 0.5, 0)", "distance_to_the_next_valence_band_eV": 0.0}, "structure": {"cell": {"a": 8.029, "c": 12.366}, "sites": [["C", "2a", 0, 0, 0], ["C", "8g", 0.0174, 0.2208, 0.649], ["C", "8g", 0.109, 0.1116, 0.5689], ["H", "8g", 0.0306, 0.8021, 0.39], ["H", "8g", 0.0566, 0.8503, 0.7068], ["H", "8g", 0.0619, 0.6868, 0.6097], ["H", "8g", 0.1124, 0.2878, 0.6949], ["H", "8g", 0.1782, 0.1886, 0.5122], ["N", "2b", 0, 0, 0.5], ["Br", "2c", 0, 0.5, 0.25], ["Br", "8g", 0.0116, 0.8015, 0.0928]], "relaxed_in": "r²SCAN+rVV10", "starting_structure": "a measured one from the Crystallography Open Database"}, "ground_state": {"method": "r²SCAN+rVV10", "program": "dft", "energy_above_hull_meV_per_atom": 114, "magnetic_order": "none"}, "run_times": {"this_property": ["r²SCAN+rVV10 single point with band energies, 5 runs (35 atoms, 3×3×3 k-mesh): from 8 s (bands at 21 k-points) to 36 s (bands at 320 k-points) on 16 vCPUs (AMD EPYC), summing to 2.0 min.", "BoltzTraP2, band interpolation and Boltzmann transport (35 atoms, 4 bands, 401 irreducible k-points): 4 s on 4 vCPUs (AMD EPYC).", "Together these used 33 vCPU-minutes."]}}